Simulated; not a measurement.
{"material": "amorphous Mg₀.₉Hf₀.₁O₁.₁ on monolayer WSe₂", "family": "amorphous insulators on monolayer channels", "design": {"channel": "WSe2", "host": "Mg", "guest": "Hf", "share": 0.1, "nitrogen": 0}, "what": "one periodic stack of amorphous Mg₀.₉Hf₀.₁O₁.₁ and monolayer WSe₂, with two interfaces", "formula": "Hf7Mg64W12H8O82Se24", "method": "A stack is periodic, with one perfect trigonal prismatic sheet of 12 formula units between the two faces of a film of the insulator. The film was melted and quenched alone by the learned potential PET-MAD, with every mass set to 25 u, and four hydrogens on each face, which extra anions balance (two H₂O in an oxide). Restraints kept it within 21 Å, the anions apart, and each hydrogen on an anion near its face. That potential, with D3's dispersion, laid the sheet on the film and set the stack's height. Then r²SCAN+rVV10 relaxed its atoms for up to about eight steps at Γ, and r²SCAN at one other k-point lined up the sheet and the film's middle by the potentials at their atoms. The insulator's edges are medians over 6 cells of the glass alone, which PET-MAD quenched and r²SCAN relaxed. They are from PBE0 with 1/ε∞ of exact exchange, in one snapshot of PET-MAD's zero-point and 300 K vibrations. The sheet is cut from the 2H crystal, as r²SCAN+rVV10 relaxes that. Its edges are the free sheet's in HSE06, each moved as spin–orbit coupling moves r²SCAN's. The code is our DFT code, but for the crystal, the spin–orbit shifts and the glass's ε∞, which are VASP's.", "check_against_measurements": {"summary": "This method failed its check, against 20 barriers for holes by photoemission on MoS₂ and WS₂ of one or more layers. A change of insulator was 1.31 eV off (root mean square), where 0.5 was allowed and predicting no change gives 1.28. The values were 1.0 eV off, and the worst, one each of TiO₂ and ZnO, 2.5 eV. Three changes of channel on silica were 0.95 eV off, against 0.57. Six conduction edges by internal photoemission were from 0.4 eV too low to 1.4 eV too high. These figures are from before hydrogen was tethered to the anions in the melt. The channel's gap, which the barrier for electrons subtracts, is unchecked, as are the density, the permittivity and the bonds.", "properties": {}}, "caveats": ["The barriers rest on the dipoles of the film's faces, which the potential and the assumed amount of hydrogen set, and the standard errors leave that out. The potential feels no long-range field, and nothing keeps a film unpolarised. So a stack's barriers are for the film's middle, between faces whose own can differ by 2 eV. An insulator that is grown on a sheet may meet it quite differently, and its screening of the sheet's gap isn't included.", "A stack has a gap if r²SCAN gives it over 0.3 eV at its one k-point. The others are averaged in, and the mean is unsound if they are the majority.", "By our own rule, a cell is partly crystallised if its cations' strongest Bragg peak is over half a perfect crystal's. Glassy ones have 0.15 to 0.4 of it, and some lie between.", "The hybrid's gaps of these glasses can miss those of real films by about 2 eV either way. Silica's is 9.9 eV against a measured 8.9 (Afanas'ev and Stesmans, 2000).", "The quick quench leaves defects in some films, such as molecules of water, or silicon with under four anions."], "this_stack": {"electron_barrier_ev": 2.215, "hole_barrier_ev": 1.875, "r2scan_gap_at_one_k_point_ev": 2.085}, "mean_of_all_stacks": {"electron_barrier_ev": 2.416, "hole_barrier_ev": 1.674, "percent_with_a_gap": 100.0}, "partly_crystallised": false, "strongest_bragg_peak_of_the_cations": 0.236, "closest_pair_across_without_hydrogen": {"atoms": "Se–O", "angstrom": 2.86}, "hydrogens_on_no_anion": 0, "oxygens_with_two_or_more_hydrogens": 0, "quench_ps": 15.0, "structure_from_learned_potential": {"lattice_angstrom": [[11.424, 0.0, 0.0], [-5.712, 9.894, 0.0], [0.0, 0.0, 25.276]], "sites_fractional": [["W", 0.1708, 0.666, 0.0628], ["Se", 0.8388, 0.331, 0.9963], ["Se", 0.8378, 0.3329, 0.1287], ["W", 0.338, 0.9978, 0.0628], ["Se", 0.005, 0.6643, 0.9957], ["Se", 0.0027, 0.6656, 0.1276], ["W", 0.1715, 0.1651, 0.0625], ["Se", 0.8379, 0.8318, 0.9953], ["Se", 0.8385, 0.8317, 0.1252], ["W", 0.3384, 0.4987, 0.063], ["Se", 0.006, 0.1667, 0.9966], ["Se", 0.0035, 0.163, 0.1284], ["W", 0.5033, 0.8304, 0.0622], ["Se", 0.1706, 0.4986, 0.9986], ["Se", 0.1708, 0.4987, 0.1283], ["W", 0.5035, 0.3301, 0.0619], ["Se", 0.1738, 0.0002, 0.996], ["Se", 0.1704, 0.9975, 0.1279], ["W", 0.6702, 0.664, 0.0612], ["Se", 0.3372, 0.3323, 0.9967], ["Se", 0.3382, 0.3312, 0.1283], ["W", 0.8385, 0.9994, 0.0612], ["Se", 0.5028, 0.664, 0.9961], ["Se", 0.5065, 0.6655, 0.1282], ["W", 0.6729, 0.1662, 0.0627], ["Se", 0.3372, 0.8312, 0.997], ["Se", 0.3378, 0.8313, 0.1287], ["W", 0.8378, 0.4975, 0.0617], ["Se", 0.5059, 0.1629, 0.9976], ["Se", 0.5048, 0.1653, 0.1284], ["W", 0.006, 0.8324, 0.061], ["Se", 0.6703, 0.4966, 0.9958], ["Se", 0.6697, 0.4967, 0.1261], ["W", 0.0032, 0.3308, 0.0632], ["Se", 0.6703, 0.9981, 0.9962], ["Se", 0.6708, 0.9979, 0.1267], ["O", 0.6795, 0.4592, 0.5848], ["O", 0.1329, 0.252, 0.5266], ["O", 0.8209, 0.0353, 0.6725], ["Mg", 0.5372, 0.9696, 0.5396], ["Mg", 0.656, 0.5079, 0.7635], ["O", 0.1143, 0.9081, 0.8425], ["Mg", 0.9245, 0.9279, 0.3616], ["O", 0.9515, 0.1092, 0.8622], ["O", 0.8561, 0.5619, 0.4378], ["Mg", 0.1141, 0.4321, 0.5251], ["Mg", 0.0961, 0.3723, 0.7212], ["O", 0.9398, 0.8213, 0.6614], ["Mg", 0.9542, 0.4461, 0.4364], ["O", 0.6545, 0.2959, 0.4943], ["Mg", 0.2127, 0.1326, 0.3097], ["Hf", 0.4316, 0.9547, 0.3429], ["Mg", 0.0905, 0.5583, 0.3168], ["O", 0.0786, 0.5746, 0.8102], ["O", 0.3633, 0.3047, 0.5881], ["O", 0.5383, 0.8679, 0.3125], ["O", 0.4026, 0.4298, 0.6851], ["O", 0.3618, 0.3178, 0.3261], ["Mg", 0.9221, 0.7707, 0.2616], ["O", 0.0456, 0.9523, 0.2857], ["Mg", 0.2161, 0.9821, 0.7665], ["O", 0.5302, 0.449, 0.4985], ["O", 0.1949, 0.1562, 0.8054], ["Mg", 0.5729, 0.1317, 0.6273], ["O", 0.3204, 0.5165, 0.5572], ["O", 0.7576, 0.2849, 0.8402], ["Mg", 0.6336, 0.7282, 0.3664], ["Mg", 0.6927, 0.8368, 0.7588], ["O", 0.5564, 0.7781, 0.6967], ["Mg", 0.039, 0.2439, 0.3501], ["Mg", 0.5011, 0.5619, 0.4465], ["O", 0.1179, 0.2293, 0.278], ["Mg", 0.713, 0.0889, 0.7183], ["Mg", 0.8504, 0.1752, 0.4995], ["O", 0.2084, 0.4394, 0.8758], ["O", 0.8658, 0.073, 0.3273], ["Mg", 0.1293, 0.2908, 0.8259], ["O", 0.2268, 0.7622, 0.6584], ["O", 0.6689, 0.9883, 0.7882], ["O", 0.4097, 0.932, 0.4208], ["O", 0.5884, 0.6334, 0.7701], ["Mg", 0.1031, 0.5673, 0.6358], ["O", 0.0977, 0.2312, 0.6676], ["O", 0.7032, 0.4609, 0.3081], ["O", 0.4425, 0.2193, 0.8884], ["Hf", 0.8901, 0.4148, 0.7859], ["O", 0.8625, 0.0487, 0.5537], ["O", 0.6219, 0.1439, 0.2771], ["Mg", 0.4604, 0.7071, 0.554], ["Mg", 0.6923, 0.2931, 0.3361], ["O", 0.1473, 0.8312, 0.4903], ["Mg", 0.3543, 0.257, 0.4004], ["O", 0.1635, 0.9795, 0.5858], ["O", 0.9667, 0.6079, 0.6004], ["Mg", 0.0454, 0.0604, 0.5499], ["Mg", 0.8048, 0.3907, 0.5546], ["Mg", 0.1534, 0.983, 0.4317], ["Mg", 0.164, 0.6676, 0.7329], ["Mg", 0.3311, 0.3676, 0.5174], ["Mg", 0.282, 0.0795, 0.857], ["O", 0.9463, 0.2145, 0.4266], ["O", 0.0693, 0.3955, 0.6022], ["O", 0.1505, 0.5565, 0.4586], ["Mg", 0.6546, 0.6111, 0.5373], ["Mg", 0.9906, 0.0271, 0.695], ["O", 0.2607, 0.4286, 0.7718], ["O", 0.6334, 0.1143, 0.3757], ["Mg", 0.4281, 0.8398, 0.6668], ["Mg", 0.5239, 0.2992, 0.5459], ["Mg", 0.5413, 0.8359, 0.4495], ["O", 0.4446, 0.6705, 0.4016], ["O", 0.537, 0.8729, 0.6008], ["Mg", 0.3324, 0.2984, 0.7541], ["Mg", 0.8022, 0.8911, 0.4942], ["Mg", 0.9514, 0.749, 0.4635], ["O", 0.2029, 0.0539, 0.698], ["Mg", 0.137, 0.8464, 0.3276], ["Hf", 0.5422, 0.1398, 0.4447], ["O", 0.9001, 0.4426, 0.3585], ["O", 0.7445, 0.8882, 0.4148], ["Mg", 0.8107, 0.1438, 0.8277], ["O", 0.7921, 0.7556, 0.3211], ["O", 0.8629, 0.7326, 0.5364], ["O", 0.5031, 0.6033, 0.2993], ["O", 0.4697, 0.0931, 0.5585], ["O", 0.8469, 0.5806, 0.79], ["Mg", 0.699, 0.0222, 0.2872], ["Mg", 0.2565, 0.7557, 0.4599], ["O", 0.4051, 0.8035, 0.5065], ["O", 0.3061, 0.0241, 0.3286], ["Hf", 0.2453, 0.3926, 0.6237], ["Mg", 0.4619, 0.9034, 0.7974], ["Mg", 0.9644, 0.0612, 0.2618], ["Mg", 0.0934, 0.1871, 0.4521], ["Mg", 0.5433, 0.4181, 0.6455], ["Mg", 0.136, 0.8697, 0.6672], ["O", 0.6595, 0.6853, 0.6089], ["O", 0.3769, 0.7858, 0.8607], ["O", 0.4951, 0.2328, 0.6584], ["O", 0.9968, 0.4828, 0.707], ["Mg", 0.662, 0.7269, 0.2594], ["Hf", 0.8444, 0.5966, 0.3561], ["Mg", 0.5653, 0.2385, 0.832], ["O", 0.3431, 0.1198, 0.4617], ["O", 0.2528, 0.5365, 0.6739], ["O", 0.7697, 0.2593, 0.6156], ["Mg", 0.9093, 0.1931, 0.6173], ["O", 0.9221, 0.3655, 0.5084], ["O", 0.9961, 0.6717, 0.2992], ["O", 0.264, 0.7632, 0.3379], ["O", 0.553, 0.2859, 0.3957], ["Mg", 0.2558, 0.5098, 0.4129], ["O", 0.1351, 0.1207, 0.3855], ["Hf", 0.4202, 0.5962, 0.7288], ["Mg", 0.901, 0.7374, 0.7353], ["O", 0.0947, 0.7927, 0.7452], ["Mg", 0.5194, 0.1779, 0.7289], ["O", 0.7346, 0.2779, 0.7335], ["O", 0.4065, 0.0517, 0.7982], ["Mg", 0.6848, 0.8643, 0.6354], ["O", 0.5146, 0.3229, 0.7735], ["O", 0.1648, 0.4447, 0.3477], ["O", 0.7681, 0.9315, 0.2357], ["O", 0.6574, 0.0472, 0.4766], ["Mg", 0.6579, 0.439, 0.4465], ["Hf", 0.8148, 0.6523, 0.621], ["O", 0.3449, 0.7138, 0.7623], ["O", 0.2407, 0.5674, 0.2619], ["O", 0.308, 0.383, 0.4406], ["O", 0.007, 0.9801, 0.4782], ["Mg", 0.2902, 0.0029, 0.5264], ["Mg", 0.2575, 0.6007, 0.8316], ["O", 0.9698, 0.2833, 0.7833], ["Mg", 0.0369, 0.719, 0.8204], ["O", 0.762, 0.6573, 0.2198], ["O", 0.5272, 0.0248, 0.6937], ["Mg", 0.2702, 0.4098, 0.2908], ["O", 0.7399, 0.5378, 0.6879], ["O", 0.0125, 0.8191, 0.3903], ["O", 0.8926, 0.9002, 0.7613], ["Mg", 0.3856, 0.681, 0.3198], ["Mg", 0.0083, 0.9936, 0.8219], ["Mg", 0.3054, 0.1415, 0.6334], ["Mg", 0.775, 0.0695, 0.3975], ["Mg", 0.5417, 0.4629, 0.3283], ["O", 0.6372, 0.5664, 0.3958], ["Mg", 0.0546, 0.7822, 0.5588], ["Mg", 0.8091, 0.3966, 0.6721], ["O", 0.6036, 0.729, 0.4997], ["H", 0.5982, 0.1624, 0.2429], ["H", 0.7501, 0.9376, 0.1987], ["H", 0.7352, 0.5692, 0.2348], ["H", 0.2554, 0.6013, 0.2263], ["H", 0.4522, 0.2821, 0.9155], ["H", 0.3886, 0.8108, 0.8973], ["H", 0.1872, 0.44, 0.9124], ["H", 0.9558, 0.1082, 0.9003]]}, "structure_after_r2scan": {"lattice_angstrom": [[11.424, 0.0, 0.0], [-5.712, 9.894, 0.0], [0.0, 0.0, 25.276]], "sites_fractional": [["W", 0.0212, 0.6015, 0.0547], ["Se", 0.686, 0.2678, 0.9892], ["Se", 0.687, 0.2696, 0.1218], ["W", 0.185, 0.9339, 0.0568], ["Se", 0.8536, 0.6019, 0.9888], ["Se", 0.8551, 0.6008, 0.1202], ["W", 0.0208, 0.102, 0.056], ["Se", 0.6861, 0.7685, 0.989], ["Se", 0.6855, 0.7683, 0.121], ["W", 0.1865, 0.435, 0.0556], ["Se", 0.8535, 0.1024, 0.9899], ["Se", 0.8535, 0.1039, 0.1208], ["W", 0.353, 0.7691, 0.0561], ["Se", 0.0205, 0.4348, 0.9889], ["Se", 0.0202, 0.4358, 0.1217], ["W", 0.3525, 0.2679, 0.0561], ["Se", 0.0201, 0.935, 0.9898], ["Se", 0.0176, 0.9337, 0.1224], ["W", 0.5195, 0.6025, 0.0556], ["Se", 0.1867, 0.268, 0.9896], ["Se", 0.1869, 0.269, 0.1223], ["W", 0.6856, 0.9349, 0.0553], ["Se", 0.3533, 0.6032, 0.9899], ["Se", 0.3529, 0.6017, 0.1218], ["W", 0.5196, 0.1026, 0.056], ["Se", 0.1877, 0.7701, 0.9895], ["Se", 0.1853, 0.7666, 0.1223], ["W", 0.6868, 0.4347, 0.055], ["Se", 0.35, 0.0991, 0.9908], ["Se", 0.3527, 0.1017, 0.1226], ["W", 0.8525, 0.7679, 0.0554], ["Se", 0.519, 0.4356, 0.9901], ["Se", 0.5207, 0.4356, 0.1216], ["W", 0.8534, 0.2704, 0.0553], ["Se", 0.5193, 0.9362, 0.9899], ["Se", 0.5201, 0.9358, 0.122], ["O", 0.7105, 0.472, 0.5862], ["O", 0.1625, 0.2583, 0.5264], ["O", 0.8647, 0.0566, 0.6726], ["Mg", 0.5662, 0.9822, 0.5408], ["Mg", 0.6939, 0.5231, 0.7659], ["O", 0.1623, 0.9286, 0.8429], ["Mg", 0.9463, 0.9391, 0.3673], ["O", 0.9926, 0.124, 0.8644], ["O", 0.884, 0.5781, 0.4418], ["Mg", 0.146, 0.4389, 0.5281], ["Mg", 0.1388, 0.3894, 0.7245], ["O", 0.9749, 0.8324, 0.6633], ["Mg", 0.9841, 0.4658, 0.441], ["O", 0.6841, 0.3046, 0.4946], ["Mg", 0.2397, 0.1425, 0.3097], ["Hf", 0.4458, 0.9526, 0.3468], ["Mg", 0.1158, 0.5691, 0.32], ["O", 0.1198, 0.5905, 0.8124], ["O", 0.3962, 0.3181, 0.5913], ["O", 0.5541, 0.8861, 0.3051], ["O", 0.4467, 0.451, 0.6893], ["O", 0.3889, 0.3297, 0.3253], ["Mg", 0.9446, 0.7779, 0.2634], ["O", 0.0765, 0.9606, 0.2842], ["Mg", 0.2592, 0.988, 0.7673], ["O", 0.5591, 0.4591, 0.5005], ["O", 0.2397, 0.1831, 0.8097], ["Mg", 0.6035, 0.144, 0.6295], ["O", 0.3503, 0.5264, 0.5599], ["O", 0.8042, 0.302, 0.8438], ["Mg", 0.6608, 0.7359, 0.3684], ["Mg", 0.7367, 0.8551, 0.7617], ["O", 0.6009, 0.7997, 0.6993], ["Mg", 0.0605, 0.2514, 0.3515], ["Mg", 0.5287, 0.5724, 0.4486], ["O", 0.1395, 0.2355, 0.2786], ["Mg", 0.7505, 0.1034, 0.7193], ["Mg", 0.8763, 0.1874, 0.499], ["O", 0.2308, 0.4553, 0.8826], ["O", 0.8902, 0.0753, 0.3308], ["Mg", 0.1702, 0.3113, 0.8297], ["O", 0.2603, 0.7741, 0.658], ["O", 0.7116, 0.0059, 0.7899], ["O", 0.4334, 0.9409, 0.4245], ["O", 0.6307, 0.6527, 0.7734], ["Mg", 0.1375, 0.5764, 0.6371], ["O", 0.1569, 0.2515, 0.6775], ["O", 0.7343, 0.4778, 0.3094], ["O", 0.4931, 0.2346, 0.8927], ["Hf", 0.9318, 0.4322, 0.7879], ["O", 0.889, 0.0599, 0.5531], ["O", 0.7356, 0.2124, 0.2703], ["Mg", 0.4915, 0.7183, 0.557], ["Mg", 0.7317, 0.3117, 0.3355], ["O", 0.1776, 0.8443, 0.4925], ["Mg", 0.382, 0.2711, 0.4004], ["O", 0.1924, 0.9924, 0.5873], ["O", 0.9958, 0.6116, 0.6024], ["Mg", 0.0719, 0.0671, 0.5499], ["Mg", 0.8385, 0.4076, 0.5571], ["Mg", 0.1845, 0.9936, 0.4319], ["Mg", 0.2025, 0.6805, 0.7335], ["Mg", 0.3601, 0.3767, 0.5191], ["Mg", 0.3318, 0.1047, 0.8554], ["O", 0.9704, 0.2193, 0.4276], ["O", 0.1026, 0.398, 0.6069], ["O", 0.1806, 0.5672, 0.4613], ["Mg", 0.6851, 0.6212, 0.5396], ["Mg", 0.034, 0.0458, 0.6971], ["O", 0.3073, 0.4577, 0.7782], ["O", 0.653, 0.1182, 0.3709], ["Mg", 0.4635, 0.8535, 0.6692], ["Mg", 0.5565, 0.3118, 0.5475], ["Mg", 0.5685, 0.844, 0.4519], ["O", 0.4734, 0.6843, 0.4018], ["O", 0.5723, 0.8887, 0.6027], ["Mg", 0.3725, 0.3195, 0.7567], ["Mg", 0.8275, 0.9027, 0.4954], ["Mg", 0.9813, 0.7666, 0.4668], ["O", 0.2388, 0.0609, 0.7009], ["Mg", 0.1589, 0.8569, 0.3274], ["Hf", 0.5681, 0.1521, 0.444], ["O", 0.9301, 0.4595, 0.3633], ["O", 0.7683, 0.8963, 0.4164], ["Mg", 0.8549, 0.1605, 0.8285], ["O", 0.8208, 0.7707, 0.3225], ["O", 0.8964, 0.745, 0.5405], ["O", 0.5357, 0.6212, 0.3007], ["O", 0.4987, 0.1053, 0.561], ["O", 0.8854, 0.5943, 0.7926], ["Mg", 0.7278, 0.0448, 0.2897], ["Mg", 0.2848, 0.7656, 0.4639], ["O", 0.435, 0.8132, 0.5094], ["O", 0.3324, 0.0326, 0.3303], ["Hf", 0.2853, 0.4071, 0.6282], ["Mg", 0.505, 0.919, 0.798], ["Mg", 0.9866, 0.0646, 0.2658], ["Mg", 0.1195, 0.1949, 0.4527], ["Mg", 0.58, 0.4307, 0.6483], ["Mg", 0.1696, 0.8803, 0.6688], ["O", 0.6926, 0.6989, 0.6113], ["O", 0.426, 0.7946, 0.8608], ["O", 0.5267, 0.245, 0.6617], ["O", 0.0346, 0.496, 0.7095], ["Mg", 0.6916, 0.7508, 0.2619], ["Hf", 0.8723, 0.6111, 0.3593], ["Mg", 0.6133, 0.255, 0.8337], ["O", 0.373, 0.1332, 0.4629], ["O", 0.2927, 0.5543, 0.6768], ["O", 0.7997, 0.2728, 0.6177], ["Mg", 0.9339, 0.2049, 0.6153], ["O", 0.9543, 0.377, 0.5119], ["O", 0.0209, 0.681, 0.2999], ["O", 0.2825, 0.7641, 0.3409], ["O", 0.583, 0.2987, 0.396], ["Mg", 0.2835, 0.522, 0.4135], ["O", 0.1648, 0.1312, 0.3864], ["Hf", 0.465, 0.6181, 0.7307], ["Mg", 0.9383, 0.7513, 0.7371], ["O", 0.1307, 0.8022, 0.7465], ["Mg", 0.5572, 0.1936, 0.7315], ["O", 0.773, 0.293, 0.7368], ["O", 0.4497, 0.0673, 0.8001], ["Mg", 0.7227, 0.8819, 0.6362], ["O", 0.5529, 0.3384, 0.7777], ["O", 0.1881, 0.4517, 0.3491], ["O", 0.795, 0.9497, 0.2366], ["O", 0.6839, 0.0581, 0.4751], ["Mg", 0.686, 0.4497, 0.4481], ["Hf", 0.8473, 0.6654, 0.6227], ["O", 0.3855, 0.7358, 0.7615], ["O", 0.2673, 0.575, 0.2623], ["O", 0.3392, 0.3979, 0.4416], ["O", 0.0312, 0.9851, 0.4777], ["Mg", 0.3199, 0.0177, 0.5281], ["Mg", 0.2989, 0.6116, 0.8309], ["O", 0.0136, 0.301, 0.786], ["Mg", 0.0777, 0.7355, 0.8215], ["O", 0.7873, 0.6865, 0.2162], ["O", 0.5636, 0.0388, 0.6964], ["Mg", 0.2894, 0.4157, 0.292], ["O", 0.7756, 0.5497, 0.6901], ["O", 0.0381, 0.8288, 0.3914], ["O", 0.9362, 0.9188, 0.7633], ["Mg", 0.4138, 0.6925, 0.3183], ["Mg", 0.056, 0.0153, 0.8227], ["Mg", 0.3367, 0.1538, 0.6363], ["Mg", 0.7959, 0.0772, 0.3994], ["Mg", 0.5702, 0.4754, 0.3278], ["O", 0.665, 0.5767, 0.3972], ["Mg", 0.088, 0.791, 0.5618], ["Mg", 0.8462, 0.4117, 0.6746], ["O", 0.6328, 0.7383, 0.5017], ["H", 0.7516, 0.259, 0.2373], ["H", 0.7799, 0.9537, 0.1993], ["H", 0.7562, 0.5929, 0.2245], ["H", 0.2851, 0.6111, 0.227], ["H", 0.4982, 0.3158, 0.9059], ["H", 0.4497, 0.8141, 0.8974], ["H", 0.1617, 0.4531, 0.9047], ["H", 0.9906, 0.1166, 0.9024]]}, "definitions": "The barrier for holes is the channel's valence edge less the insulator's, and that for electrons is the insulator's conduction edge less the channel's. By our own rule, the glass's valence edge passes over one filled level for every 20 anions, which in oxides usually puts it 0.2 to 0.7 eV under the highest, and with nitrogen can put it further. Its conduction edge passes over up to as many empty levels that are spread over fewer than ten atoms.", "run_times": ["r²SCAN and HSE06 on the channel in our DFT code, 2 runs (3 to 12 atoms): 24 to 45 s each on 16 vCPUs (AMD EPYC, Intel Xeon).", "melt, quench and vibrations of the glass with PET-MAD, 6 runs (126 atoms): 3,063 to 3,180 s each on 4 vCPUs (AMD EPYC).", "r²SCAN relaxation of the glass in our DFT code, 6 runs (126 atoms): 109 to 370 s each on 16 vCPUs (AMD EPYC, Intel Xeon).", "levels of the glass in our DFT code, once with HSE06 and twice with dielectric-dependent PBE0, 6 runs (126 atoms): 371 to 721 s each on 16 vCPUs (AMD EPYC).", "melt and quench of the film with PET-MAD, 16 runs (161 atoms): 1,849 to 4,138 s each on 4 vCPUs (AMD EPYC, Intel Xeon).", "relaxation of the sheet on the film with PET-MAD and D3, 16 runs (197 atoms): 452 to 980 s each on 4 vCPUs (AMD EPYC).", "r²SCAN+rVV10 relaxation of the stack in our DFT code, 16 runs (197 atoms): 108 to 332 s each on 16 vCPUs (AMD EPYC, Intel Xeon)."]}